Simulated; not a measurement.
{"formula": "CuAs2O6", "space_group": "C2/c", "property": "magnetic ordering temperature, exchange couplings and magnons", "method": {"name": "r²SCAN+U (U = 3 eV on Cu) fit to collinear orders' energies, with a classical Monte Carlo", "program": "The DFT code and UppASD 6.0.2", "known_error": "Our tests had too few crystals with such spins to give its error."}, "notes": ["The couplings are from the energies of collinear orders, with the relaxed crystal held. 15 runs were made, in cells of up to 36 atoms. The k-meshes have 24 to 45 points.", "The magnons are from linear spin-wave theory without anisotropy.", "Without a U, this fit gave KCuF₃ five times its measured temperature, so with spins on Cu its temperatures may be far too high.", "The Curie–Weiss temperature is much rougher than an ordering temperature, and can have the wrong sign where couplings compete.", "A coupling's neighbours are the number of such pairs that an atom of its first site has, on average.", "With the same couplings, quantum spins S would have mean-field and Curie–Weiss temperatures (S + 1)/S times as large as these classical ones.", "With a U the couplings and magnons may still be too strong. Classical spins order too low, which can hide that in the temperature.", "The remaining notes are on the crystal's structure and ground state.", "In our tests on ten oxides and oxychlorides of divalent Cu, the gap in r²SCAN with a U missed measured ones by 0.4 eV on average, and was from 1.0 too narrow to 0.4 too wide.", "r²SCAN+U can choose the wrong magnetic order, or give one to a crystal that really has none."], "caution": "The crystal's structure or ground state is in some doubt; see the notes after the results.", "values": {"neel_temperature_K": 11, "mean_field_temperature_K": 26, "curie_weiss_temperature_K": -27, "model_keeps_the_order": true, "magnon_bandwidth_meV": 14, "fastest_magnon_speed_km_per_s": 5.2, "slowest_magnon_speed_km_per_s": 3.0, "mean_spins_with_what_they_induce_μB": {"Cu": 1.0}, "chief_couplings": [{"pair": "Cu–Cu", "distance_Å": 3.21, "neighbours": 2, "spins": "opposed", "J_meV": -3.01}, {"pair": "Cu–Cu", "distance_Å": 5.27, "neighbours": 2, "spins": "parallel", "J_meV": 0.01}, {"pair": "Cu–Cu", "distance_Å": 5.58, "neighbours": 2, "spins": "opposed", "J_meV": -0.41}, {"pair": "Cu–Cu", "distance_Å": 6.87, "neighbours": 4, "spins": "parallel", "J_meV": -0.01}]}, "structure": {"cell": {"a": 10.379, "b": 8.989, "c": 5.271, "beta": 111.04}, "sites": [["Cu", "4e", 0, 0.1021, 0.25], ["As", "8f", 0.2182, 0.4011, 0.2535], ["O", "8f", 0.1105, 0.0798, 0.633], ["O", "8f", 0.1441, 0.4969, 0.4551], ["O", "8f", 0.1558, 0.2323, 0.1981]], "relaxed_in": "r²SCAN+U (U = 3 eV on Cu)", "starting_structure": "a calculated one from the Alexandria database"}, "ground_state": {"method": "r²SCAN+U", "program": "dft", "energy_above_hull_meV_per_atom": 30, "magnetic_order": "antiferromagnetic"}, "notes_on_the_results": {"notes": ["They are fitted to E = −Σ J e·e over pairs of unit vectors, so a positive J favours parallel spins. There are 6 couplings, out to 7.4 Å, which take in those of longer bonds. Of the couplings, 2 are too small to tell from none, and taken as none. The fit misses the energies by 0.01 meV per spin, where those energies span 6.9 meV per spin.", "All of one atom's couplings add up to: Cu +6.85 meV. In such a sum each counts as positive where it favours this order. In the model, parallel spins lie 6.8 meV per spin above this order, with the structure held.", "In the model this order is stable against every small turn, so no spiral, canting or other order lies lower.", "The remaining notes are on the crystal's structure and ground state.", "The crystal lies 30 meV per atom above another structure of this formula, one from Alexandria in space group C2/m."]}, "run_times": {"this_property": ["r²SCAN+U single point, 2 runs (18 atoms, 45 k-points, spin-polarised): 34 to 57 s each on 4 vCPUs (Intel Xeon).", "r²SCAN+U single point, 13 runs (36 atoms, spin-polarised): from 13 s (24 k-points) to 46 s (30 k-points) on 16 vCPUs (Intel Xeon), summing to 6.2 min.", "UppASD, classical Heisenberg Monte Carlo temperature scan with the model's ground state and spin waves (2 spins and 10 couplings per cell, supercells of some thousands of spins): 29 s on 16 vCPUs (AMD EPYC).", "Together these used 1.9 vCPU-hours."]}}